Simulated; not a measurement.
{"formula": "Ti10Sb7", "space_group": "P-31m", "property": "electric field gradients and quadrupole couplings", "method": {"name": "r²SCAN", "program": "dft", "known_error": "In our tests on 74 crystals, 83 quadrupole couplings of various elements lay typically 10% from the measured ones, and within 25% four times in five, though small ones can be far off."}, "notes": ["The gradients are for atoms at rest. Vzz is the tensor's principal value of largest size. A coupling is the size of eQVzz/h, for the isotope's tabulated quadrupole moment Q (Stone, IAEA, INDC(NDS)-0833, 2021). A site's number counts its element's sites in the structure's order.", "Spin–orbit coupling is left out, which can move the gradients at and beside Sb. In our tests it moved some heavy elements' by next to nothing, and Bi's in Bi₂Se₃ by over half."], "caution": "Some of these results are doubtful; see the notes after them.", "values": {"sites": {"Ti1": {"Vzz_1e21_V_per_m2": -3.61, "asymmetry": 0.0, "isotope": "49Ti", "quadrupole_coupling_size_MHz": 21.6, "highest_NQR_line_MHz": 4.62}, "Ti2": {"Vzz_1e21_V_per_m2": -2.57, "asymmetry": 0.0, "isotope": "49Ti", "quadrupole_coupling_size_MHz": 15.4, "highest_NQR_line_MHz": 3.29}, "Ti3": {"Vzz_1e21_V_per_m2": -1.38, "asymmetry": 0.93, "isotope": "49Ti", "quadrupole_coupling_size_MHz": 8.27, "highest_NQR_line_MHz": 1.61}, "Sb1": {"Vzz_1e21_V_per_m2": -4.97, "asymmetry": 0.0, "Vzz_axis": "along c", "isotope": "121Sb", "quadrupole_coupling_size_MHz": 65.3, "highest_NQR_line_MHz": 19.6}, "Sb2": {"Vzz_1e21_V_per_m2": 8.33, "asymmetry": 0.51, "Vzz_axis": "towards a neighbouring Ti", "isotope": "121Sb", "quadrupole_coupling_size_MHz": 109, "highest_NQR_line_MHz": 31.4}}}, "structure": {"cell": {"a": 8.179, "c": 5.547}, "sites": [["Ti", "2c", "1/3", "2/3", 0], ["Ti", "2d", "1/3", "2/3", 0.5], ["Ti", "6k", 0.2684, 0, 0.273], ["Sb", "1a", 0, 0, 0], ["Sb", "6k", 0.3874, 0, 0.752]], "relaxed_in": "r²SCAN", "starting_structure": "a guess, made by putting other elements into another crystal's structure, and relaxing or resizing it with learned potentials"}, "ground_state": {"method": "r²SCAN", "program": "dft", "energy_above_hull_meV_per_atom": 0, "magnetic_order": "none"}, "notes_on_the_results": {"notes": ["By Löwdin's projections, Sb1's p orbital along the axis of Vzz holds 1.32 electrons, and the two across it 1.22 each on average; Sb2's p orbital along the axis of Vzz holds 1.22 electrons, and the two across it 1.29 each on average. These counts move charge from anions to cations, so they compare only between sites with like neighbours, and to about 0.03 electron. In our tests an imbalance of under 0.2 electron followed the gradient poorly.", "At Ti1, Ti2 and Ti3, a coarser mesh of k-points may change the gradient by up to a quarter, or by 0.04 × 10²¹ V/m² where it is small.", "Where the asymmetry is near 1, Vzz's sign and axis say little."]}, "run_times": {"this_property": ["r²SCAN single point with electric field gradients, 2 runs (17 atoms): 12 s (324 k-points) and 25 s (768 k-points) on 16 vCPUs (AMD EPYC).", "r²SCAN single point (17 atoms, 324 k-points): 23 s on 16 vCPUs (AMD EPYC).", "Together these used 16 vCPU-minutes."]}}